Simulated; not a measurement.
{"formula": "Ti2FeNiIr2Al2", "space_group": "P-4m2", "property": "electron–phonon coupling and superconductivity", "method": {"name": "An attempt at harmonic phonons and their coupling to the electrons by linear response in r²SCAN, without spin–orbit coupling, and then at the isotropic Eliashberg equations, with an assumed μ* of 0.13, the conventional value (arXiv:cond-mat/9604124), which we take at the phonons' root mean square energy", "program": "dft", "known_error": "In our tests on 39 superconductors it gave 0.3 to 5.5 times the measured transition temperature, and typically 1.3 times, on 20 its λ was typically 1.5 times the value inferred from experiment, and a few metals that hardly superconduct, or don't, got transitions of up to 12 K."}, "notes": ["Spin–orbit coupling is left out, which may matter with Ir.", "The remaining notes are on the crystal's structure and ground state.", "r²SCAN can give a metal moments that are too large, or that the real one lacks, and can choose the wrong order."], "caution": "Some of these results are doubtful; see the notes after them.", "structure": {"cell": {"a": 4.251, "c": 5.94}, "sites": [["Ti", "2g", 0, 0.5, 0.2454], ["Fe", "1a", 0, 0, 0], ["Ni", "1c", 0.5, 0.5, 0.5], ["Ir", "1b", 0.5, 0.5, 0], ["Ir", "1d", 0, 0, 0.5], ["Al", "2g", 0, 0.5, 0.7497]], "relaxed_in": "r²SCAN", "starting_structure": "a calculated one from the Open Quantum Materials Database"}, "values": {"electron_phonon_coupling_lambda": null, "superconducting_temperature_K": null}, "ground_state": {"method": "r²SCAN", "program": "dft", "energy_above_hull_meV_per_atom": 0, "magnetic_order": "antiferromagnetic"}, "notes_on_the_results": {"notes": ["No value is given. The ground state has moments, which a run in PBEsol didn't keep, and this calculation is of the crystal without them.", "The run's numbers follow all the same. They may be far off.", "The DFT code relaxed the crystal again in r²SCAN, where its volume is 0.8% smaller. Linear response gave its harmonic phonons and their coupling to the electrons, on a mesh that stands for a supercell 12 Å wide. The electrons' smearing of 0.4 eV, with which the phonons were calculated, can hide a weak charge-density wave. For the sums over the Fermi surface, the phonons and their coupling were interpolated onto a much denser mesh.", "Coupling: λ = 0.27, with 0.33 states per eV per atom at r²SCAN's Fermi level. The density of states is averaged over much less than 0.1 eV, and a mean over that range differs from it. The phonons that couple have a logarithmic mean of 14.9 meV and a root mean square of 19.2 meV, so λ⟨ω²⟩ = 99 meV². That product goes inversely as the mass of the atoms that move, so it weighs light atoms most, and compares the strength of scattering only between crystals of like masses. The highest phonon is 50.4 meV.", "Phonons under 13.9 meV give half of λ. By wavevector, the 35% of the zone that couples most strongly gives half. The three lowest of the 24 branches give 49%. By the atoms that move, Ti gives 0.03, Fe gives 0.01, Ni gives 0.08, Ir gives 0.12 and Al gives 0.02.", "Transition: the isotropic Eliashberg equations give none down to 0.1 K with an assumed repulsion of μ* = 0.13, or even 0.10.", "The coupling makes the electrons 1 + λ = 1.27 times as heavy, and with that their heat capacity over the temperature is γ = 7.82 mJ/(mol K²) per formula unit. The bands alone give a plasma energy of E = 2.9 eV and a Fermi speed of v = 0.36 × 10⁶ m/s, in the mean over directions. With no isotropic transition, no gap, penetration depth or coherence length is given.", "With an eighth of the points on the mesh for the Fermi surface, λ comes out within 1%. The full mesh's density of states is within 3% of the converged one. The phonons' own mesh wasn't refined. At q = (0.5, 0, 0), q = (0.5, 0, 0.5), q = (0.5, 0.5, 0) and q = (0.5, 0.5, 0.5) in the reciprocal axes of the cell that is given, where a distortion would double the primitive cell, the phonons are merely interpolated, so an instability there could be missed."]}, "run_times": {"this_property": ["r²SCAN single point, 2 runs (8 atoms): 8 s (96 k-points) and 23 s (810 k-points) on 4 vCPUs (Intel Xeon).", "r²SCAN relaxation (8 atoms, 360 k-points, 5 steps): 23 s on 4 vCPUs (Intel Xeon).", "r²SCAN DFPT electron–phonon coupling with its ground state, Boltzmann resistivity and Eliashberg equations (8 atoms, 486 k-points, 18-point q-mesh, 9,216-point fine k- and q-mesh): 11 min on 60 vCPUs (Intel Xeon).", "Together these used 11 vCPU-hours."]}}